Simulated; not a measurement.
{"formula": "Sm2SiO4Te", "space_group": "Pbcm", "property": "band gap", "method": {"name": "HSE06, without phonons or spin–orbit coupling, but for the values that name the coupling", "program": "our DFT code", "known_error": "In our tests on six semiconductors with 4f electrons in the core, HSE06's gap was narrower than the measured one, mostly an edge of absorption, by 0.35 eV on average and by up to 0.6."}, "notes": ["Real 4f levels can lie within the gap, and absorb light below it.", "The remaining notes are on the crystal's structure and ground state.", "Sm is calculated as trivalent, with its 4f electrons held in the core, so their moment and levels are left out. Its PAW file is pslibrary's, regenerated with an added f projector that was set by agreement with VASP.", "Sm's empty 4f level may really lie below the conduction band, and narrow the gap.", "The ground state's values with spin–orbit coupling are our DFT code's without it, plus the changes that VASP finds in r²SCAN, since our DFT code can't add it with our PAW files that hold 4f electrons in the core."], "structure": {"cell": {"a": 6.239, "b": 7.13, "c": 11.138}, "sites": [["Sm", "4c", 0.1113, 0.25, 0], ["Sm", "4d", 0.388, 0.537, 0.25], ["Si", "4c", 0.6125, 0.25, 0], ["O", "8e", 0.2308, 0.5754, 0.0352], ["O", "8e", 0.4492, 0.2324, 0.6159], ["Te", "4d", 0.0963, 0.9173, 0.25]], "relaxed_in": "r²SCAN", "starting_structure": "a measured one from the Crystallography Open Database"}, "values": {"band_gap_eV": 2.8, "gap_type": "direct", "valence_top_at": "Γ", "conduction_bottom_at": "Γ", "least_direct_gap_eV": 2.8, "band_gap_with_spin_orbit_eV": 2.72, "least_direct_gap_with_spin_orbit_eV": 2.72}, "ground_state": {"method": "r²SCAN", "program": "our DFT code", "energy_above_hull_meV_per_atom": 0, "band_gap_eV": 2.39, "band_gap_with_spin_orbit_eV": 2.32, "magnetic_order_without_4f_moments": "none"}, "notes_on_the_results": {"notes": ["The gap with spin–orbit coupling is HSE06's, less the 0.08 eV that the coupling takes from the gap in VASP's r²SCAN on this structure. That is only an estimate. The least direct gap with it is estimated in the same way. The coupling can't be added in our DFT code, since our PAW files with 4f electrons in the core are only scalar-relativistic."]}, "run_times": {"this_property": ["Our DFT code, HSE06 single point with band energies (32 atoms, 24 k-points, bands at 1 k-point): 4.9 min on 16 vCPUs (AMD EPYC)."]}}